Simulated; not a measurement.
{"material": "amorphous Sr₀.₇Al₀.₃O₀.₈₄N₀.₂₁ on 4H-SiC", "family": "amorphous insulators on GaN and silicon carbide", "design": {"channel": "4H-SiC", "host": "Sr", "guest": "Al", "share": 0.3, "nitrogen": 0.2}, "what": "one periodic stack of amorphous Sr₀.₇Al₀.₃O₀.₈₄N₀.₂₁ and 4H-SiC(0001), with two interfaces", "formula": "Al15Sr35C120H24N13O50Si120", "method": "Quenched from the melt with the learned potential PET-MAD, and partly relaxed in r²SCAN with the channel's inner planes held. The barriers use this stack's line-up, HSE06 edges for the channel, and dielectric-dependent PBE0 edges for the vibrating glass. The channel is two mirrored halves, whose backs are capped with hydrogen and face each other across a gap.", "check_against_measurements": {"summary": "Barriers for holes were compared with 18 photoemission values from three groups, mostly of simple oxides on GaN. A change of insulator within one group's values was 0.63 eV off, against 1.03 eV for predicting no change, but among the metal oxides alone it was hardly better than predicting no change. Barriers for electrons failed the same check (1.6 eV off, no better than no change), and oxynitrides, the interface's own dipole and the other properties are unchecked.", "properties": {"barrier for holes": {"bar": "missed, with an error in a change of 0.63 eV, where 0.5 was allowed and predicting no change gives 1.03", "least_change_taken_as_resolved": "0.65 eV"}}, "failed": {"barrier for electrons": "an error in a change of 1.63 eV, against a bar of 0.50 and 1.60 for predicting no change"}}, "known_limit": "Against 12 measured cases on GaN and SiC, ten of this method's conduction edges were within about 0.8 eV, as often high as low. MgO's was about 3 eV too low, and that of an oxide of Al and Ti 1.5 eV too high. So a change in the barrier for electrons between insulators was no better than predicting none.", "caveats": ["By our own rule, a cell is partly crystallised if its cations' strongest Bragg peak is over half a perfect crystal's. Glassy ones have 0.15 to 0.4 of it, and some lie between.", "The hybrid's gaps of these glasses can miss those of real films by about 2 eV either way. Silica's is 9.9 eV against a measured 8.9 (Afanas'ev and Stesmans, 2000), and MgO's barriers on GaN are 2.3 eV for holes and 0.1 for electrons, against a measured 1.2 and 2.8 (Supardan and colleagues, 2019)."], "quench_ps": 13.8, "partly_crystallised": false, "strongest_bragg_peak_of_the_cations": 0.223, "barriers_ev": {"electrons": -1.249, "holes": 1.218}, "r2scan_gap_at_one_k_point_ev": 0.735, "largest_force_left_ev_angstrom": 0.08, "structure_from_learned_potential": {"lattice_angstrom": [[9.228, 5.328, 0.0], [-9.228, 5.328, 0.0], [0.0, 0.0, 49.572]], "sites_fractional": [["Si", 0.0023, 0.504, 0.5404], ["Si", 0.1652, 0.8386, 0.5551], ["Si", 0.9991, 0.0038, 0.5558], ["Si", 0.1791, 0.3429, 0.5577], ["Si", 0.3358, 0.6731, 0.5557], ["Si", 0.34, 0.1703, 0.5539], ["Si", 0.5037, 0.5019, 0.5516], ["Si", 0.6653, 0.8328, 0.5548], ["Si", 0.5022, 0.0069, 0.5534], ["Si", 0.6714, 0.3344, 0.5539], ["Si", 0.8358, 0.6716, 0.5502], ["Si", 0.8336, 0.169, 0.5543], ["C", 0.1688, 0.6726, 0.5406], ["C", 0.3321, 0.0012, 0.5406], ["C", 0.1696, 0.1704, 0.5428], ["C", 0.3373, 0.5059, 0.5411], ["C", 0.5006, 0.8373, 0.5406], ["C", 0.5043, 0.3347, 0.5398], ["C", 0.6687, 0.6696, 0.5393], ["C", 0.8345, 0.0026, 0.5414], ["C", 0.6705, 0.1711, 0.5401], ["C", 0.8329, 0.5018, 0.5387], ["C", 0.002, 0.8395, 0.5405], ["C", 0.0046, 0.3363, 0.5406], ["Si", 0.1695, 0.67, 0.5014], ["Si", 0.3327, 0.0003, 0.5027], ["Si", 0.1673, 0.1676, 0.5036], ["Si", 0.3341, 0.501, 0.5029], ["Si", 0.5005, 0.8338, 0.5029], ["Si", 0.5001, 0.3325, 0.5022], ["Si", 0.6664, 0.6679, 0.5018], ["Si", 0.833, 1.0, 0.5031], ["Si", 0.6668, 0.1667, 0.5024], ["Si", 0.8309, 0.4993, 0.5005], ["Si", 0.0009, 0.8361, 0.5024], ["Si", 0.0011, 0.3315, 0.5017], ["C", 0.1667, 0.5, 0.4894], ["C", 0.3333, 0.8333, 0.4894], ["C", 0.1667, 1.0, 0.4894], ["C", 0.3333, 0.3333, 0.4894], ["C", 0.5, 0.6667, 0.4894], ["C", 0.5, 0.1667, 0.4894], ["C", 0.6667, 0.5, 0.4894], ["C", 0.8333, 0.8333, 0.4894], ["C", 0.6667, 1.0, 0.4894], ["C", 0.8333, 0.3333, 0.4894], ["C", 0.0, 0.6667, 0.4894], ["C", 0.0, 0.1667, 0.4894], ["Si", 0.1667, 0.5, 0.4512], ["Si", 0.3333, 0.8333, 0.4512], ["Si", 0.1667, 1.0, 0.4512], ["Si", 0.3333, 0.3333, 0.4512], ["Si", 0.5, 0.6667, 0.4512], ["Si", 0.5, 0.1667, 0.4512], ["Si", 0.6667, 0.5, 0.4512], ["Si", 0.8333, 0.8333, 0.4512], ["Si", 0.6667, 1.0, 0.4512], ["Si", 0.8333, 0.3333, 0.4512], ["Si", 0.0, 0.6667, 0.4512], ["Si", 0.0, 0.1667, 0.4512], ["C", 0.1667, 0.6667, 0.4385], ["C", 0.3333, 0.0, 0.4385], ["C", 0.1667, 0.1667, 0.4385], ["C", 0.3333, 0.5, 0.4385], ["C", 0.5, 0.8333, 0.4385], ["C", 0.5, 0.3333, 0.4385], ["C", 0.6667, 0.6667, 0.4385], ["C", 0.8333, 0.0, 0.4385], ["C", 0.6667, 0.1667, 0.4385], ["C", 0.8333, 0.5, 0.4385], ["C", 0.0, 0.8333, 0.4385], ["C", 0.0, 0.3333, 0.4385], ["Si", 0.1667, 0.6667, 0.4004], ["Si", 0.3333, 0.0, 0.4004], ["Si", 0.1667, 0.1667, 0.4004], ["Si", 0.3333, 0.5, 0.4004], ["Si", 0.5, 0.8333, 0.4004], ["Si", 0.5, 0.3333, 0.4004], ["Si", 0.6667, 0.6667, 0.4004], ["Si", 0.8333, 0.0, 0.4004], ["Si", 0.6667, 0.1667, 0.4004], ["Si", 0.8333, 0.5, 0.4004], ["Si", 0.0, 0.8333, 0.4004], ["Si", 0.0, 0.3333, 0.4004], ["C", 1.0, 0.5, 0.3878], ["C", 0.1667, 0.8333, 0.3878], ["C", 0.0, 0.0, 0.3878], ["C", 0.1667, 0.3333, 0.3878], ["C", 0.3333, 0.6667, 0.3878], ["C", 0.3333, 0.1667, 0.3878], ["C", 0.5, 0.5, 0.3878], ["C", 0.6667, 0.8333, 0.3878], ["C", 0.5, 1.0, 0.3878], ["C", 0.6667, 0.3333, 0.3878], ["C", 0.8333, 0.6667, 0.3878], ["C", 0.8333, 0.1667, 0.3878], ["Si", 1.0, 0.5, 0.3496], ["Si", 0.1667, 0.8333, 0.3496], ["Si", 0.0, 0.0, 0.3496], ["Si", 0.1667, 0.3333, 0.3496], ["Si", 0.3333, 0.6667, 0.3496], ["Si", 0.3333, 0.1667, 0.3496], ["Si", 0.5, 0.5, 0.3496], ["Si", 0.6667, 0.8333, 0.3496], ["Si", 0.5, 1.0, 0.3496], ["Si", 0.6667, 0.3333, 0.3496], ["Si", 0.8333, 0.6667, 0.3496], ["Si", 0.8333, 0.1667, 0.3496], ["C", 0.1667, 0.6667, 0.3369], ["C", 0.3333, 0.0, 0.3369], ["C", 0.1667, 0.1667, 0.3369], ["C", 0.3333, 0.5, 0.3369], ["C", 0.5, 0.8333, 0.3369], ["C", 0.5, 0.3333, 0.3369], ["C", 0.6667, 0.6667, 0.3369], ["C", 0.8333, 0.0, 0.3369], ["C", 0.6667, 0.1667, 0.3369], ["C", 0.8333, 0.5, 0.3369], ["C", 0.0, 0.8333, 0.3369], ["C", 0.0, 0.3333, 0.3369], ["H", 0.1667, 0.6667, 0.3153], ["H", 0.3333, 0.0, 0.3153], ["H", 0.1667, 0.1667, 0.3153], ["H", 0.3333, 0.5, 0.3153], ["H", 0.5, 0.8333, 0.3153], ["H", 0.5, 0.3333, 0.3153], ["H", 0.6667, 0.6667, 0.3153], ["H", 0.8333, 0.0, 0.3153], ["H", 0.6667, 0.1667, 0.3153], ["H", 0.8333, 0.5, 0.3153], ["H", 0.0, 0.8333, 0.3153], ["H", 0.0, 0.3333, 0.3153], ["Si", 0.0046, 0.5079, 0.9977], ["Si", 0.1662, 0.8446, 0.9973], ["Si", 0.9965, 0.0037, 0.0009], ["Si", 0.1667, 0.3408, 0.9998], ["Si", 0.3359, 0.6703, 0.0013], ["Si", 0.3322, 0.1691, 0.0104], ["Si", 0.4937, 0.4962, 0.9976], ["Si", 0.6666, 0.8337, 0.998], ["Si", 0.5009, 0.0038, 0.998], ["Si", 0.6653, 0.3328, 0.9984], ["Si", 0.8352, 0.6706, 0.9997], ["Si", 0.8341, 0.1713, 0.9982], ["C", 0.1684, 0.6754, 0.0116], ["C", 0.3344, 0.0021, 0.013], ["C", 0.1648, 0.1714, 0.0129], ["C", 0.3329, 0.5015, 0.0134], ["C", 0.5022, 0.8384, 0.0121], ["C", 0.5013, 0.3359, 0.0132], ["C", 0.6641, 0.6649, 0.0114], ["C", 0.8311, 0.003, 0.0124], ["C", 0.6663, 0.1685, 0.0119], ["C", 0.8335, 0.5015, 0.0113], ["C", 0.9998, 0.838, 0.013], ["C", 0.0001, 0.3382, 0.0119], ["Si", 0.1662, 0.668, 0.05], ["Si", 0.3337, 0.9985, 0.0514], ["Si", 0.1651, 0.1676, 0.0518], ["Si", 0.3334, 0.5007, 0.0508], ["Si", 0.5013, 0.8348, 0.0502], ["Si", 0.502, 0.3353, 0.0516], ["Si", 0.6659, 0.6666, 0.0498], ["Si", 0.8319, 0.9998, 0.0503], ["Si", 0.6671, 0.1668, 0.05], ["Si", 0.8337, 0.5, 0.0499], ["Si", 0.9994, 0.8332, 0.0506], ["Si", 0.9999, 0.3349, 0.0501], ["C", 0.1667, 0.5, 0.0634], ["C", 0.3333, 0.8333, 0.0634], ["C", 0.1667, 1.0, 0.0634], ["C", 0.3333, 0.3333, 0.0634], ["C", 0.5, 0.6667, 0.0634], ["C", 0.5, 0.1667, 0.0634], ["C", 0.6667, 0.5, 0.0634], ["C", 0.8333, 0.8333, 0.0634], ["C", 0.6667, 1.0, 0.0634], ["C", 0.8333, 0.3333, 0.0634], ["C", 0.0, 0.6667, 0.0634], ["C", 0.0, 0.1667, 0.0634], ["Si", 0.1667, 0.5, 0.1016], ["Si", 0.3333, 0.8333, 0.1016], ["Si", 0.1667, 1.0, 0.1016], ["Si", 0.3333, 0.3333, 0.1016], ["Si", 0.5, 0.6667, 0.1016], ["Si", 0.5, 0.1667, 0.1016], ["Si", 0.6667, 0.5, 0.1016], ["Si", 0.8333, 0.8333, 0.1016], ["Si", 0.6667, 1.0, 0.1016], ["Si", 0.8333, 0.3333, 0.1016], ["Si", 0.0, 0.6667, 0.1016], ["Si", 0.0, 0.1667, 0.1016], ["C", 0.1667, 0.6667, 0.1143], ["C", 0.3333, 0.0, 0.1143], ["C", 0.1667, 0.1667, 0.1143], ["C", 0.3333, 0.5, 0.1143], ["C", 0.5, 0.8333, 0.1143], ["C", 0.5, 0.3333, 0.1143], ["C", 0.6667, 0.6667, 0.1143], ["C", 0.8333, 0.0, 0.1143], ["C", 0.6667, 0.1667, 0.1143], ["C", 0.8333, 0.5, 0.1143], ["C", 0.0, 0.8333, 0.1143], ["C", 0.0, 0.3333, 0.1143], ["Si", 0.1667, 0.6667, 0.1524], ["Si", 0.3333, 0.0, 0.1524], ["Si", 0.1667, 0.1667, 0.1524], ["Si", 0.3333, 0.5, 0.1524], ["Si", 0.5, 0.8333, 0.1524], ["Si", 0.5, 0.3333, 0.1524], ["Si", 0.6667, 0.6667, 0.1524], ["Si", 0.8333, 0.0, 0.1524], ["Si", 0.6667, 0.1667, 0.1524], ["Si", 0.8333, 0.5, 0.1524], ["Si", 0.0, 0.8333, 0.1524], ["Si", 0.0, 0.3333, 0.1524], ["C", 1.0, 0.5, 0.165], ["C", 0.1667, 0.8333, 0.165], ["C", 0.0, 0.0, 0.165], ["C", 0.1667, 0.3333, 0.165], ["C", 0.3333, 0.6667, 0.165], ["C", 0.3333, 0.1667, 0.165], ["C", 0.5, 0.5, 0.165], ["C", 0.6667, 0.8333, 0.165], ["C", 0.5, 1.0, 0.165], ["C", 0.6667, 0.3333, 0.165], ["C", 0.8333, 0.6667, 0.165], ["C", 0.8333, 0.1667, 0.165], ["Si", 1.0, 0.5, 0.2032], ["Si", 0.1667, 0.8333, 0.2032], ["Si", 0.0, 0.0, 0.2032], ["Si", 0.1667, 0.3333, 0.2032], ["Si", 0.3333, 0.6667, 0.2032], ["Si", 0.3333, 0.1667, 0.2032], ["Si", 0.5, 0.5, 0.2032], ["Si", 0.6667, 0.8333, 0.2032], ["Si", 0.5, 1.0, 0.2032], ["Si", 0.6667, 0.3333, 0.2032], ["Si", 0.8333, 0.6667, 0.2032], ["Si", 0.8333, 0.1667, 0.2032], ["C", 0.1667, 0.6667, 0.2159], ["C", 0.3333, 0.0, 0.2159], ["C", 0.1667, 0.1667, 0.2159], ["C", 0.3333, 0.5, 0.2159], ["C", 0.5, 0.8333, 0.2159], ["C", 0.5, 0.3333, 0.2159], ["C", 0.6667, 0.6667, 0.2159], ["C", 0.8333, 0.0, 0.2159], ["C", 0.6667, 0.1667, 0.2159], ["C", 0.8333, 0.5, 0.2159], ["C", 0.0, 0.8333, 0.2159], ["C", 0.0, 0.3333, 0.2159], ["H", 0.1667, 0.6667, 0.2375], ["H", 0.3333, 0.0, 0.2375], ["H", 0.1667, 0.1667, 0.2375], ["H", 0.3333, 0.5, 0.2375], ["H", 0.5, 0.8333, 0.2375], ["H", 0.5, 0.3333, 0.2375], ["H", 0.6667, 0.6667, 0.2375], ["H", 0.8333, 0.0, 0.2375], ["H", 0.6667, 0.1667, 0.2375], ["H", 0.8333, 0.5, 0.2375], ["H", 0.0, 0.8333, 0.2375], ["H", 0.0, 0.3333, 0.2375], ["O", 0.9792, 0.0263, 0.871], ["O", 0.0378, 0.569, 0.6362], ["O", 0.849, 0.1895, 0.5866], ["Sr", 0.3867, 0.184, 0.9488], ["Sr", 0.8041, 0.4179, 0.6525], ["O", 0.443, 0.512, 0.795], ["O", 0.6448, 0.3242, 0.9662], ["Sr", 0.7939, 0.0063, 0.618], ["N", 0.9082, 0.3251, 0.6883], ["O", 0.6268, 0.1632, 0.8485], ["O", 0.7521, 0.7313, 0.8086], ["O", 0.1909, 0.9317, 0.7119], ["Sr", 0.0652, 0.3998, 0.7295], ["O", 0.9618, 0.8846, 0.7705], ["O", 0.8431, 0.2077, 0.9079], ["O", 0.8442, 0.8567, 0.6583], ["Sr", 0.9877, 0.6337, 0.7728], ["N", 0.1862, 0.3627, 0.5913], ["O", 0.5206, 0.4968, 0.5844], ["Sr", 0.7158, 0.0588, 0.7471], ["O", 0.0029, 0.0131, 0.968], ["Sr", 0.5062, 0.2697, 0.877], ["Al", 0.7123, 0.5937, 0.8732], ["O", 0.3073, 0.4532, 0.7194], ["O", 0.7506, 0.5765, 0.6854], ["Sr", 0.396, 0.7297, 0.7831], ["Al", 0.7065, 0.6727, 0.6612], ["O", 0.243, 0.0871, 0.844], ["O", 0.0284, 0.6319, 0.7248], ["Al", 0.9242, 0.3041, 0.7901], ["Al", 0.2033, 0.7708, 0.7139], ["Sr", 0.7122, 0.9611, 0.8129], ["Sr", 0.762, 0.4161, 0.7202], ["O", 0.685, 0.7402, 0.8887], ["Al", 0.6762, 0.5081, 0.5982], ["Sr", 0.8254, 0.3887, 0.934], ["Sr", 0.8698, 0.0801, 0.6859], ["O", 0.6548, 0.8283, 0.7657], ["Al", 0.9992, 0.8605, 0.953], ["O", 0.5234, 0.6165, 0.6661], ["O", 0.3409, 0.6567, 0.9686], ["Sr", 0.2367, 0.2968, 0.8139], ["Sr", 0.9236, 0.7904, 0.7141], ["O", 0.8599, 0.341, 0.7603], ["Sr", 0.6645, 0.6383, 0.9356], ["O", 0.897, 0.7283, 0.8667], ["Sr", 0.2527, 0.7902, 0.6268], ["Sr", 0.9552, 0.7941, 0.6176], ["O", 0.8293, 0.6504, 0.5828], ["Sr", 0.4728, 0.37, 0.672], ["O", 0.7471, 0.6088, 0.7536], ["O", 0.9778, 0.0908, 0.7309], ["O", 0.9918, 0.9964, 0.5893], ["Al", 0.8787, 0.8545, 0.8876], ["Sr", 0.4609, 0.4296, 0.7509], ["O", 0.016, 0.5201, 0.965], ["O", 0.5127, 0.7449, 0.8307], ["Sr", 0.661, 0.3325, 0.8146], ["Al", 0.5048, 0.8582, 0.5981], ["Al", 0.5211, 0.1808, 0.6035], ["O", 0.5127, 0.8747, 0.6342], ["O", 0.7008, 0.571, 0.6314], ["Al", 0.1701, 0.1002, 0.8753], ["N", 0.3292, 0.6923, 0.5895], ["O", 0.2151, 0.2688, 0.6632], ["O", 0.3209, 0.7915, 0.7412], ["Sr", 0.0147, 0.4451, 0.5961], ["Sr", 0.2093, 0.7064, 0.9384], ["N", 0.2738, 0.1871, 0.904], ["Sr", 0.033, 0.1792, 0.9304], ["O", 0.8561, 0.6919, 0.9667], ["Sr", 0.2175, 0.1777, 0.7093], ["N", 0.9179, 0.4169, 0.8162], ["O", 0.5143, 0.2029, 0.6392], ["N", 0.9656, 0.1609, 0.7904], ["O", 0.2295, 0.1724, 0.7663], ["Sr", 0.013, 0.8513, 0.8265], ["Al", 0.0348, 0.0786, 0.7649], ["Sr", 0.429, 0.5772, 0.6177], ["O", 0.6687, 0.8314, 0.9655], ["O", 0.8374, 0.1762, 0.9655], ["Al", 0.768, 0.7575, 0.773], ["O", 0.1715, 0.3452, 0.9666], ["Al", 0.3274, 0.5004, 0.9519], ["O", 0.1472, 0.831, 0.5875], ["Sr", 0.3638, 0.0396, 0.7522], ["Sr", 0.1931, 0.1831, 0.6161], ["N", 0.6808, 0.3465, 0.589], ["Sr", 0.4687, 0.7141, 0.7066], ["Sr", 0.6616, 0.0012, 0.9366], ["O", 0.487, 0.2594, 0.7188], ["O", 0.9395, 0.871, 0.9206], ["N", 0.6497, 0.8209, 0.5887], ["Sr", 0.3979, 0.9567, 0.8319], ["O", 0.1732, 0.4599, 0.8449], ["N", 0.4674, 0.466, 0.9642], ["Sr", 0.154, 0.4722, 0.6678], ["O", 0.6369, 0.9727, 0.7033], ["O", 0.2794, 0.7445, 0.6841], ["Al", 0.0999, 0.5511, 0.8272], ["O", 0.308, 0.5484, 0.919], ["Sr", 0.8819, 0.2457, 0.8625], ["Al", 0.5691, 0.6156, 0.8211], ["O", 0.4884, 0.0064, 0.9654], ["N", 0.5706, 0.4922, 0.8475], ["O", 0.3642, 0.1765, 0.587], ["N", 0.5086, 0.0211, 0.5876], ["O", 0.5333, 0.0272, 0.7889], ["N", 0.1734, 0.7302, 0.8133], ["Sr", 0.396, 0.5769, 0.8736], ["O", 0.6972, 0.477, 0.9002], ["Sr", 0.4893, 0.0076, 0.6726], ["N", 0.169, 0.8765, 0.9636]]}, "structure_after_r2scan": {"lattice_angstrom": [[9.228, 5.328, 0.0], [-9.228, 5.328, 0.0], [0.0, 0.0, 49.572]], "sites_fractional": [["Si", 0.0003, 0.5013, 0.5404], ["Si", 0.1623, 0.8347, 0.5556], ["Si", 0.9964, 0.0003, 0.5554], ["Si", 0.1779, 0.3386, 0.5577], ["Si", 0.3335, 0.6689, 0.5553], ["Si", 0.3391, 0.1665, 0.5534], ["Si", 0.5028, 0.499, 0.5516], ["Si", 0.6642, 0.8297, 0.5551], ["Si", 0.5024, 0.0026, 0.5535], ["Si", 0.6684, 0.3291, 0.5537], ["Si", 0.8343, 0.6677, 0.5503], ["Si", 0.8338, 0.1696, 0.553], ["C", 0.1671, 0.67, 0.5407], ["C", 0.3315, 0.9971, 0.541], ["C", 0.1684, 0.167, 0.5429], ["C", 0.3362, 0.5026, 0.5413], ["C", 0.4996, 0.8336, 0.5407], ["C", 0.5026, 0.3321, 0.5397], ["C", 0.6679, 0.6671, 0.5395], ["C", 0.8327, 0.0006, 0.5414], ["C", 0.6682, 0.1673, 0.5396], ["C", 0.8311, 0.4981, 0.5387], ["C", 0.0001, 0.8363, 0.5407], ["C", 0.0053, 0.3351, 0.5401], ["Si", 0.1691, 0.6694, 0.5014], ["Si", 0.3324, 0.9992, 0.5028], ["Si", 0.1672, 0.167, 0.5035], ["Si", 0.3341, 0.5003, 0.503], ["Si", 0.5005, 0.8332, 0.5029], ["Si", 0.5, 0.3321, 0.5021], ["Si", 0.6665, 0.6679, 0.5019], ["Si", 0.8324, 0.9993, 0.503], ["Si", 0.666, 0.166, 0.5021], ["Si", 0.8306, 0.4987, 0.5005], ["Si", 0.0006, 0.8355, 0.5025], ["Si", 0.0015, 0.3316, 0.5014], ["C", 0.1667, 0.5, 0.4894], ["C", 0.3333, 0.8333, 0.4894], ["C", 0.1667, 1.0, 0.4894], ["C", 0.3333, 0.3333, 0.4894], ["C", 0.5, 0.6667, 0.4894], ["C", 0.5, 0.1667, 0.4894], ["C", 0.6667, 0.5, 0.4894], ["C", 0.8333, 0.8333, 0.4894], ["C", 0.6667, 1.0, 0.4894], ["C", 0.8333, 0.3333, 0.4894], ["C", 0.0, 0.6667, 0.4894], ["C", 0.0, 0.1667, 0.4894], ["Si", 0.1667, 0.5, 0.4512], ["Si", 0.3333, 0.8333, 0.4512], ["Si", 0.1667, 1.0, 0.4512], ["Si", 0.3333, 0.3333, 0.4512], ["Si", 0.5, 0.6667, 0.4512], ["Si", 0.5, 0.1667, 0.4512], ["Si", 0.6667, 0.5, 0.4512], ["Si", 0.8333, 0.8333, 0.4512], ["Si", 0.6667, 1.0, 0.4512], ["Si", 0.8333, 0.3333, 0.4512], ["Si", 0.0, 0.6667, 0.4512], ["Si", 0.0, 0.1667, 0.4512], ["C", 0.1667, 0.6667, 0.4385], ["C", 0.3333, 0.0, 0.4385], ["C", 0.1667, 0.1667, 0.4385], ["C", 0.3333, 0.5, 0.4385], ["C", 0.5, 0.8333, 0.4385], ["C", 0.5, 0.3333, 0.4385], ["C", 0.6667, 0.6667, 0.4385], ["C", 0.8333, 0.0, 0.4385], ["C", 0.6667, 0.1667, 0.4385], ["C", 0.8333, 0.5, 0.4385], ["C", 0.0, 0.8333, 0.4385], ["C", 0.0, 0.3333, 0.4385], ["Si", 0.1667, 0.6667, 0.4004], ["Si", 0.3333, 0.0, 0.4004], ["Si", 0.1667, 0.1667, 0.4004], ["Si", 0.3333, 0.5, 0.4004], ["Si", 0.5, 0.8333, 0.4004], ["Si", 0.5, 0.3333, 0.4004], ["Si", 0.6667, 0.6667, 0.4004], ["Si", 0.8333, 0.0, 0.4004], ["Si", 0.6667, 0.1667, 0.4004], ["Si", 0.8333, 0.5, 0.4004], ["Si", 0.0, 0.8333, 0.4004], ["Si", 0.0, 0.3333, 0.4004], ["C", 1.0, 0.5, 0.3878], ["C", 0.1667, 0.8333, 0.3878], ["C", 0.0, 0.0, 0.3878], ["C", 0.1667, 0.3333, 0.3878], ["C", 0.3333, 0.6667, 0.3878], ["C", 0.3333, 0.1667, 0.3878], ["C", 0.5, 0.5, 0.3878], ["C", 0.6667, 0.8333, 0.3878], ["C", 0.5, 1.0, 0.3878], ["C", 0.6667, 0.3333, 0.3878], ["C", 0.8333, 0.6667, 0.3878], ["C", 0.8333, 0.1667, 0.3878], ["Si", 1.0, 0.5, 0.3496], ["Si", 0.1667, 0.8333, 0.3496], ["Si", 0.0, 0.0, 0.3496], ["Si", 0.1667, 0.3333, 0.3496], ["Si", 0.3333, 0.6667, 0.3496], ["Si", 0.3333, 0.1667, 0.3496], ["Si", 0.5, 0.5, 0.3496], ["Si", 0.6667, 0.8333, 0.3496], ["Si", 0.5, 1.0, 0.3496], ["Si", 0.6667, 0.3333, 0.3496], ["Si", 0.8333, 0.6667, 0.3496], ["Si", 0.8333, 0.1667, 0.3496], ["C", 0.1667, 0.6667, 0.3369], ["C", 0.3333, 0.0, 0.3369], ["C", 0.1667, 0.1667, 0.3369], ["C", 0.3333, 0.5, 0.3369], ["C", 0.5, 0.8333, 0.3369], ["C", 0.5, 0.3333, 0.3369], ["C", 0.6667, 0.6667, 0.3369], ["C", 0.8333, 0.0, 0.3369], ["C", 0.6667, 0.1667, 0.3369], ["C", 0.8333, 0.5, 0.3369], ["C", 0.0, 0.8333, 0.3369], ["C", 0.0, 0.3333, 0.3369], ["H", 0.1667, 0.6667, 0.3153], ["H", 0.3333, 0.0, 0.3153], ["H", 0.1667, 0.1667, 0.3153], ["H", 0.3333, 0.5, 0.3153], ["H", 0.5, 0.8333, 0.3153], ["H", 0.5, 0.3333, 0.3153], ["H", 0.6667, 0.6667, 0.3153], ["H", 0.8333, 0.0, 0.3153], ["H", 0.6667, 0.1667, 0.3153], ["H", 0.8333, 0.5, 0.3153], ["H", 0.0, 0.8333, 0.3153], ["H", 0.0, 0.3333, 0.3153], ["Si", 0.0016, 0.503, 0.9982], ["Si", 0.167, 0.8404, 0.9974], ["Si", 0.996, 0.9996, 0.0006], ["Si", 0.1642, 0.3369, 0.0001], ["Si", 0.3344, 0.6675, 0.0005], ["Si", 0.3321, 0.1672, 0.0099], ["Si", 0.4908, 0.4914, 0.998], ["Si", 0.666, 0.8273, 0.9982], ["Si", 0.5023, 0.0027, 0.998], ["Si", 0.6652, 0.332, 0.9989], ["Si", 0.8353, 0.6674, 0.0005], ["Si", 0.8327, 0.1667, 0.9984], ["C", 0.1676, 0.6713, 0.0114], ["C", 0.3347, 0.0004, 0.0126], ["C", 0.1639, 0.1682, 0.0127], ["C", 0.3313, 0.4996, 0.0132], ["C", 0.5017, 0.8352, 0.0115], ["C", 0.5005, 0.3334, 0.0135], ["C", 0.6633, 0.6605, 0.0117], ["C", 0.8306, 0.999, 0.0121], ["C", 0.6668, 0.167, 0.0119], ["C", 0.8331, 0.4991, 0.0118], ["C", 0.0006, 0.8358, 0.0131], ["C", 0.9981, 0.3341, 0.0121], ["Si", 0.166, 0.6673, 0.0499], ["Si", 0.3339, 0.9986, 0.0515], ["Si", 0.165, 0.167, 0.0518], ["Si", 0.3331, 0.5006, 0.0507], ["Si", 0.5012, 0.8342, 0.05], ["Si", 0.5017, 0.3347, 0.0517], ["Si", 0.6655, 0.6655, 0.05], ["Si", 0.8318, 0.999, 0.0502], ["Si", 0.6673, 0.1665, 0.05], ["Si", 0.8336, 0.4993, 0.0501], ["Si", 0.9996, 0.833, 0.0507], ["Si", 0.9995, 0.3342, 0.0502], ["C", 0.1667, 0.5, 0.0634], ["C", 0.3333, 0.8333, 0.0634], ["C", 0.1667, 1.0, 0.0634], ["C", 0.3333, 0.3333, 0.0634], ["C", 0.5, 0.6667, 0.0634], ["C", 0.5, 0.1667, 0.0634], ["C", 0.6667, 0.5, 0.0634], ["C", 0.8333, 0.8333, 0.0634], ["C", 0.6667, 1.0, 0.0634], ["C", 0.8333, 0.3333, 0.0634], ["C", 0.0, 0.6667, 0.0634], ["C", 0.0, 0.1667, 0.0634], ["Si", 0.1667, 0.5, 0.1016], ["Si", 0.3333, 0.8333, 0.1016], ["Si", 0.1667, 1.0, 0.1016], ["Si", 0.3333, 0.3333, 0.1016], ["Si", 0.5, 0.6667, 0.1016], ["Si", 0.5, 0.1667, 0.1016], ["Si", 0.6667, 0.5, 0.1016], ["Si", 0.8333, 0.8333, 0.1016], ["Si", 0.6667, 1.0, 0.1016], ["Si", 0.8333, 0.3333, 0.1016], ["Si", 0.0, 0.6667, 0.1016], ["Si", 0.0, 0.1667, 0.1016], ["C", 0.1667, 0.6667, 0.1143], ["C", 0.3333, 0.0, 0.1143], ["C", 0.1667, 0.1667, 0.1143], ["C", 0.3333, 0.5, 0.1143], ["C", 0.5, 0.8333, 0.1143], ["C", 0.5, 0.3333, 0.1143], ["C", 0.6667, 0.6667, 0.1143], ["C", 0.8333, 0.0, 0.1143], ["C", 0.6667, 0.1667, 0.1143], ["C", 0.8333, 0.5, 0.1143], ["C", 0.0, 0.8333, 0.1143], ["C", 0.0, 0.3333, 0.1143], ["Si", 0.1667, 0.6667, 0.1524], ["Si", 0.3333, 0.0, 0.1524], ["Si", 0.1667, 0.1667, 0.1524], ["Si", 0.3333, 0.5, 0.1524], ["Si", 0.5, 0.8333, 0.1524], ["Si", 0.5, 0.3333, 0.1524], ["Si", 0.6667, 0.6667, 0.1524], ["Si", 0.8333, 0.0, 0.1524], ["Si", 0.6667, 0.1667, 0.1524], ["Si", 0.8333, 0.5, 0.1524], ["Si", 0.0, 0.8333, 0.1524], ["Si", 0.0, 0.3333, 0.1524], ["C", 1.0, 0.5, 0.165], ["C", 0.1667, 0.8333, 0.165], ["C", 0.0, 0.0, 0.165], ["C", 0.1667, 0.3333, 0.165], ["C", 0.3333, 0.6667, 0.165], ["C", 0.3333, 0.1667, 0.165], ["C", 0.5, 0.5, 0.165], ["C", 0.6667, 0.8333, 0.165], ["C", 0.5, 1.0, 0.165], ["C", 0.6667, 0.3333, 0.165], ["C", 0.8333, 0.6667, 0.165], ["C", 0.8333, 0.1667, 0.165], ["Si", 1.0, 0.5, 0.2032], ["Si", 0.1667, 0.8333, 0.2032], ["Si", 0.0, 0.0, 0.2032], ["Si", 0.1667, 0.3333, 0.2032], ["Si", 0.3333, 0.6667, 0.2032], ["Si", 0.3333, 0.1667, 0.2032], ["Si", 0.5, 0.5, 0.2032], ["Si", 0.6667, 0.8333, 0.2032], ["Si", 0.5, 1.0, 0.2032], ["Si", 0.6667, 0.3333, 0.2032], ["Si", 0.8333, 0.6667, 0.2032], ["Si", 0.8333, 0.1667, 0.2032], ["C", 0.1667, 0.6667, 0.2159], ["C", 0.3333, 0.0, 0.2159], ["C", 0.1667, 0.1667, 0.2159], ["C", 0.3333, 0.5, 0.2159], ["C", 0.5, 0.8333, 0.2159], ["C", 0.5, 0.3333, 0.2159], ["C", 0.6667, 0.6667, 0.2159], ["C", 0.8333, 0.0, 0.2159], ["C", 0.6667, 0.1667, 0.2159], ["C", 0.8333, 0.5, 0.2159], ["C", 0.0, 0.8333, 0.2159], ["C", 0.0, 0.3333, 0.2159], ["H", 0.1667, 0.6667, 0.2375], ["H", 0.3333, 0.0, 0.2375], ["H", 0.1667, 0.1667, 0.2375], ["H", 0.3333, 0.5, 0.2375], ["H", 0.5, 0.8333, 0.2375], ["H", 0.5, 0.3333, 0.2375], ["H", 0.6667, 0.6667, 0.2375], ["H", 0.8333, 0.0, 0.2375], ["H", 0.6667, 0.1667, 0.2375], ["H", 0.8333, 0.5, 0.2375], ["H", 0.0, 0.8333, 0.2375], ["H", 0.0, 0.3333, 0.2375], ["O", 0.9695, 0.9749, 0.869], ["O", 0.0287, 0.5404, 0.6371], ["O", 0.852, 0.1982, 0.5851], ["Sr", 0.3864, 0.1691, 0.9495], ["Sr", 0.7819, 0.3758, 0.6494], ["O", 0.4294, 0.4326, 0.7966], ["O", 0.6457, 0.3286, 0.9665], ["Sr", 0.7913, 0.024, 0.6152], ["N", 0.8804, 0.2645, 0.6844], ["O", 0.6148, 0.1047, 0.8474], ["O", 0.7355, 0.6611, 0.8089], ["O", 0.1651, 0.8588, 0.7128], ["Sr", 0.0477, 0.3346, 0.726], ["O", 0.9398, 0.8148, 0.7698], ["O", 0.8373, 0.171, 0.9069], ["O", 0.8312, 0.7945, 0.667], ["Sr", 0.978, 0.5659, 0.7711], ["N", 0.1837, 0.3547, 0.5918], ["O", 0.5199, 0.4926, 0.5844], ["Sr", 0.6975, 0.9879, 0.7493], ["O", 0.0022, 0.0037, 0.9673], ["Sr", 0.5064, 0.2175, 0.8786], ["Al", 0.7041, 0.5438, 0.875], ["O", 0.2962, 0.3824, 0.7193], ["O", 0.7105, 0.5002, 0.6858], ["Sr", 0.3782, 0.6603, 0.7838], ["Al", 0.6857, 0.6168, 0.6632], ["O", 0.2305, 0.0224, 0.8446], ["O", 0.9981, 0.5554, 0.7225], ["Al", 0.9075, 0.2355, 0.7895], ["Al", 0.1749, 0.697, 0.7139], ["Sr", 0.6953, 0.8879, 0.814], ["Sr", 0.7407, 0.3409, 0.7182], ["O", 0.68, 0.6922, 0.8891], ["Al", 0.6729, 0.4971, 0.5977], ["Sr", 0.8215, 0.3527, 0.9355], ["Sr", 0.8433, 0.0163, 0.6861], ["O", 0.6326, 0.7495, 0.7653], ["Al", 0.9999, 0.8494, 0.9533], ["O", 0.5023, 0.5652, 0.6662], ["O", 0.3359, 0.6525, 0.9675], ["Sr", 0.2146, 0.2223, 0.8141], ["Sr", 0.8948, 0.7176, 0.7136], ["O", 0.8519, 0.2702, 0.7587], ["Sr", 0.6654, 0.6035, 0.9374], ["O", 0.891, 0.6762, 0.8682], ["Sr", 0.2369, 0.7713, 0.6272], ["Sr", 0.9329, 0.7905, 0.6179], ["O", 0.8258, 0.6412, 0.5828], ["Sr", 0.4386, 0.3165, 0.6747], ["O", 0.7289, 0.5317, 0.7549], ["O", 0.9565, 0.0308, 0.7319], ["O", 0.9842, 0.9927, 0.5889], ["Al", 0.8725, 0.8083, 0.8876], ["Sr", 0.4449, 0.3553, 0.7513], ["O", 0.0073, 0.5093, 0.9653], ["O", 0.4941, 0.6722, 0.8308], ["Sr", 0.6525, 0.2903, 0.8159], ["Al", 0.4975, 0.847, 0.5988], ["Al", 0.5149, 0.1685, 0.6033], ["O", 0.4981, 0.8535, 0.6351], ["O", 0.6995, 0.553, 0.6311], ["Al", 0.1604, 0.053, 0.8749], ["N", 0.3232, 0.6847, 0.5893], ["O", 0.1727, 0.1936, 0.6644], ["O", 0.2772, 0.7059, 0.7432], ["Sr", 0.0224, 0.4523, 0.5946], ["Sr", 0.1889, 0.6865, 0.9375], ["N", 0.2697, 0.1627, 0.9018], ["Sr", 0.0391, 0.1724, 0.9308], ["O", 0.8584, 0.6857, 0.9676], ["Sr", 0.189, 0.1009, 0.7095], ["N", 0.9062, 0.3572, 0.8143], ["O", 0.5014, 0.1794, 0.6393], ["N", 0.9433, 0.088, 0.7918], ["O", 0.2071, 0.099, 0.7671], ["Sr", 0.9994, 0.7853, 0.8266], ["Al", 0.0125, 0.0093, 0.7653], ["Sr", 0.429, 0.5718, 0.6179], ["O", 0.6684, 0.8142, 0.9657], ["O", 0.8338, 0.166, 0.9656], ["Al", 0.7485, 0.6826, 0.7733], ["O", 0.165, 0.3394, 0.9669], ["Al", 0.3211, 0.4924, 0.9524], ["O", 0.1389, 0.8245, 0.5884], ["Sr", 0.3379, 0.9631, 0.7525], ["Sr", 0.19, 0.1661, 0.6148], ["N", 0.6747, 0.3352, 0.5889], ["Sr", 0.4473, 0.6531, 0.7077], ["Sr", 0.6583, 0.9782, 0.9378], ["O", 0.4606, 0.1791, 0.7185], ["O", 0.9442, 0.8423, 0.9198], ["N", 0.6484, 0.8176, 0.5893], ["Sr", 0.3845, 0.8973, 0.8318], ["O", 0.1509, 0.3905, 0.8452], ["N", 0.4587, 0.4548, 0.9646], ["Sr", 0.1249, 0.4187, 0.6642], ["O", 0.6093, 0.9143, 0.7059], ["O", 0.2604, 0.6771, 0.6852], ["Al", 0.0861, 0.4876, 0.8269], ["O", 0.2863, 0.518, 0.9189], ["Sr", 0.8743, 0.1837, 0.8614], ["Al", 0.5533, 0.5456, 0.8222], ["O", 0.4945, 0.0097, 0.9652], ["N", 0.5668, 0.4329, 0.8492], ["O", 0.3638, 0.169, 0.5864], ["N", 0.5131, 0.014, 0.5879], ["O", 0.5121, 0.9464, 0.7883], ["N", 0.1611, 0.6677, 0.8133], ["Sr", 0.3692, 0.4976, 0.8754], ["O", 0.6859, 0.4285, 0.9023], ["Sr", 0.4768, 0.9697, 0.6755], ["N", 0.172, 0.8695, 0.9635]]}, "definitions": "The barrier for holes is the channel's valence edge less the insulator's, and that for electrons is the insulator's conduction edge less the channel's. By our own rule, the glass's valence edge passes over one filled level for every 20 anions, which in oxides usually puts it 0.2 to 0.7 eV under the highest, and with nitrogen can put it further. Its conduction edge passes over up to as many empty levels that are spread over fewer than ten atoms.", "run_times": ["r²SCAN and HSE06 on the channel's crystal (8 atoms): 8 s on 16 vCPUs (Intel Xeon).", "melt, quench and vibrations of the glass with PET-MAD, 6 runs (110 atoms): 1,817 to 2,753 s each on 4 vCPUs (AMD EPYC).", "r²SCAN relaxation of the glass in the DFT code, 6 runs (110 atoms): 222 to 830 s each on 16 vCPUs (AMD EPYC, Intel Xeon).", "levels of the glass in the DFT code, once with HSE06 and twice with dielectric-dependent PBE0, 6 runs (110 atoms): 253 to 592 s each on 16 vCPUs (AMD EPYC, Intel Xeon).", "melt and quench of the insulator on the channel with PET-MAD, 10 runs (281 atoms): 626 to 1,170 s each on 16 vCPUs (AMD EPYC, Intel Xeon).", "r²SCAN relaxation of the stack in the DFT code, 10 runs (377 atoms): 323 to 743 s each on 16 vCPUs (AMD EPYC, Intel Xeon)."]}